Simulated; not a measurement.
{"property": "capture of carriers at a defect's level", "host": "monoclinic HfO₂", "formula": "HfO2", "space_group": "P2_1/c", "defect": "an interstitial C", "symbol": "C_i", "level": "(-1/-2)", "series": ["Capture at the levels of C_i in monoclinic HfO₂", "Capture at the (-1/-2) level of C_i in monoclinic HfO₂, alone and with a neighbouring defect", "Capture at the (-1/-2) level of interstitials in monoclinic HfO₂", "Capture at the (-1/-2) level of interstitial C, in several hosts"], "method": "Every value is calculated by DFT, and not measured, in our plane-wave PAW DFT code. Each is under its method's name: the screened hybrid HSE06; DD-r²SCAN, which is r²SCAN with a share of 1/ε∞ = 0.22 of unscreened exact exchange; the middle-range hybrid HISS; or plain r²SCAN, whose gap is too narrow. The cell has 144 sites, on r²SCAN's lattice, with one mean-value k-point and smooth cutoffs centred on 510 eV (HSE06 and HISS) and 540 eV (DD-r²SCAN and r²SCAN). Each charge's start came from a search of many sites, shapes and spins in r²SCAN and HSE06. HSE06 relaxed those starts. To find two states that a downhill path joins, one charge's structure is then given the other charge and relaxed. Each method relaxed both states at those spins, and followed each along the line through the minima, with closed shells kept unpolarised. Lower electronic states were searched for at both minima's structures, and not at the other points. The points take a looser SCF tolerance than the default, which moved a test's energy by under 0.2 meV. Where the carrier leaves its orbital on the defect, the difference of the two curves is extended as a straight line. Levels have Kumagai and Oba's correction (Phys. Rev. B 89, 195205), and count from that method's own band edges. The ions beyond the cell are added, as a second vibration that a point charge displaces, to the relaxation energies, Huang–Rhys factors, light, barriers and cross-sections. Cross-sections follow Alkauskas, Yan and Van de Walle (Phys. Rev. B 90, 075202), on each method's anharmonic curves. All take HSE06's electron–phonon coupling with the bands within 26 meV of the edge, uncorrected for the cell's charge, and a point charge's Sommerfeld factor at HSE06's harmonic mean mass. That analysis is by our own code. There is no spin–orbit coupling, dispersion term, vibrational entropy or narrowing of the gap by vibrations.", "lab_check": {"result": "This kind missed most of the marks that were set before it was compared with measurements. Only its levels passed. The figures are HSE06's, mostly for Si, Ge and GaN, and no gate oxide or silicon nitride was checked.", "levels": "Passed in HSE06 and DD-r²SCAN, and missed in the other two. 55 of 57 were found, and missed by 0.13 eV on average (10% of the gap), and by up to 0.67. DD-r²SCAN's missed by 0.13, HISS's by 0.18 and r²SCAN's by 0.28. Differences within a host missed by 0.14 eV, which is 90% of their mean size, though those over 0.2 eV had the right sign in 93% of pairs. The only three in oxides (Ga₂O₃ and ZnO) were all about 0.4 eV too shallow (34 to 71% of their depth). HSE06's gaps of GaN and AlN are 8% too narrow, and the other hybrids' 5 to 16% too wide. Oxides' gaps may be further off.", "relaxation_energies": "Missed. 20 were too large by 0.17 eV on average (53% of the measured mean), as an offset and not a factor, and the other hybrids' were larger still. In GaN about 0.07 eV of that comes from how the measured ones are defined. Changes within a host were good to 28%, and those over 0.1 eV had the right sign in 96% of pairs. Ten phonon energies were 37% too low, largely as they leave out the ions beyond the cell.", "light": "Missed. All 16 energies were too low, by 0.45 eV on average (17%; DD-r²SCAN's missed by 12% and HISS's by 11%) and by up to 1.3 in ZnO, though changes over 0.2 eV within a host all had the right sign. Ten widths in GaN were within 11% on average, but their order was unreliable.", "cross_sections": "Missed badly. 30 of 44 got a value. The 16 that release under three times their relaxation energy were off by a median factor of 10, and by up to 10⁵. The other 14 were off by a median factor of about 6,000, and by up to 10¹⁰ or more, nearly all too low, as were all 7 at attractive centres.", "barriers": "Missed. The cross-sections' own had a value for only 11, which missed by 0.02 eV on average, or as much as their size. Of the 16 classical barriers on the curves, 8 were under 0.1 eV, and the rest were 0.12 to 2.3 eV. So a high barrier or a small cross-section here doesn't show that the real capture is slow."}, "known_error": "A random sample, of 69 levels of 25 defects, was repeated in HSE06 in a cell about twice as large, at one k-point. In gaps over 2 eV the levels moved by 0.3% of the gap on average, the relaxation energies by 1.5% of their mean and the barriers by 5% of theirs. In narrower gaps those were 1.3%, 7% and 27%, the last mostly in a few cases. Cross-sections typically moved under twofold, but at worst by over 10⁵ (in Ge). By the later, fuller set of those repeats, about one in nine distances between the minima, and one in seven Huang–Rhys factors, moved by 10% or more. Searching 26 crossings in all coordinates changed their barriers by about 20% of their mean, and lowered 5 by over 0.1 eV. In a small cell, VASP's HSE06 repeated 172 sums of the two relaxation energies to 0.3% of their mean in the wider gaps, and to 0.5% in the narrower. In one more it ended in another electronic state, and was 55% higher. A barrier that rests on an extended curve is rough. Searching 47 defects again, with three times the random moves, found a state that was over 0.1 eV lower at 5 of their 154 stable charges (3%), all in oxides.", "definitions": "Q is the mass-weighted distance along the straight line from the higher charge's minimum (x = 0) to the lower's (x = 1). A charge's relaxation energy is its energy at the other's structure above its own minimum. Its phonon energy is from the cell's curvature along Q about that minimum, and its Huang–Rhys factor counts the phonons in its relaxation. A barrier on the curves is the least classical energy at which the two states meet, with the carrier at its band's edge. Tunnelling or a crossing off the line can make a real activation energy far lower, and a repulsive centre's field adds to it. Marcus's is (released − λ)²/4λ, for the mean relaxation energy λ, where the two are within twofold. A capture is inverted if it releases more than the final charge's relaxation energy. Light's energies are vertical ones, between the level and that band's edge. They're given where they lie in the gap and both charges keep the carrier on the defect, and don't show that it glows. A width is at half height, for a Gaussian. It takes one vibration along the line for all those in the cell, and so is narrower than they would give wherever soft and stiff ones both take part. A cross-section is for direct capture by many phonons alone, into one final structure, and is the coefficient over √(3kT/m), with the density-of-states mass. It leaves out capture through excited or hydrogen-like states, other vibrations, Auger capture and light, so a real one can be far larger. The carrier is taken to be in its band, though many oxides trap holes by themselves. A host's atom between the sites, with an empty site beside it, has sometimes just swung aside by about 1 Å, with its bonds whole. A small v is a vacancy.", "notes_with_values_in_HSE06_unless_they_name_another_method": ["In this host HSE06 traps a hole with no defect, about 0.11 eV from its band's edge. So a defect binds one only by as much as its level is deeper than that.", "Some of these results are doubtful; see the notes after them."], "band_gap_eV": {"HSE06": 5.72, "DD-r²SCAN": 6.58, "HISS": 6.58, "r²SCAN": 4.59}, "level_above_valence_band_eV": {"HSE06": 3.39, "DD-r²SCAN": 3.9, "HISS": 4.04, "r²SCAN": 2.65}, "distance_between_the_minima_u½Å": {"HSE06": 2.86, "DD-r²SCAN": 2.9, "HISS": 2.91, "r²SCAN": 2.79}, "longest_move_of_an_atom_Å": {"HSE06": 0.28, "DD-r²SCAN": 0.28, "HISS": 0.28, "r²SCAN": 0.27}, "part_of_each_relaxation_energy_from_ions_beyond_the_cell_eV": 0.28, "states": [{"charge": -1, "net_spin_μB": 1, "structure_in_HSE06": "One O lies between the sites, with 1 C at 1.32 Å, 3 Hf at 2.14 to 2.54 Å and 5 O at 2.45 to 2.58 Å. One C lies on a 4-fold site of O, with 1 O at 1.32 Å and 4 Hf at 2.12 to 2.31 Å. Those two atoms are 1.32 Å apart.", "relaxation_energy_eV": {"HSE06": 1.13, "DD-r²SCAN": 1.17, "HISS": 1.22, "r²SCAN": 1.05}, "phonon_energy_meV": {"HSE06": 28, "DD-r²SCAN": 28, "HISS": 28, "r²SCAN": 27}, "Huang_Rhys_factor": {"HSE06": 34.0, "DD-r²SCAN": 35.0, "HISS": 36.0, "r²SCAN": 32.0}}, {"charge": -2, "net_spin_μB": 0, "relaxation_energy_eV": {"HSE06": 1.17, "DD-r²SCAN": 1.21, "HISS": 1.25, "r²SCAN": 1.09}, "phonon_energy_meV": {"HSE06": 33, "DD-r²SCAN": 33, "HISS": 34, "r²SCAN": 32}, "Huang_Rhys_factor": {"HSE06": 30.0, "DD-r²SCAN": 31.0, "HISS": 32.0, "r²SCAN": 29.0}}], "electron_capture": {"reaction": "C_i(-1) + e⁻ → C_i(-2)", "centre": "repulsive", "energy_released_eV": {"HSE06": 2.33, "DD-r²SCAN": 2.68, "HISS": 2.53, "r²SCAN": 1.93}, "Marcus's_barrier_eV": {"HSE06": 0.3, "DD-r²SCAN": 0.47, "HISS": 0.34, "r²SCAN": 0.17}, "emitted_light_eV": {"HSE06": 1.16, "DD-r²SCAN": 1.47, "HISS": 1.28, "r²SCAN": 0.84}, "its_width_at_0_K_eV": {"HSE06": 0.51, "DD-r²SCAN": 0.52, "HISS": 0.53, "r²SCAN": 0.5}, "absorbed_light_that_frees_the_carrier_eV": {"HSE06": 3.46, "DD-r²SCAN": 3.85, "HISS": 3.75, "r²SCAN": 2.99}, "doubts_on_the_cross_section": "With the coupling at C_i(-1) instead, HSE06 gives 2.3e-21 cm².", "direct_multiphonon_cross_section_at_300_K_cm²": {"HSE06": 5.9e-20, "DD-r²SCAN": 9.5e-22, "HISS": 1.8e-20, "r²SCAN": 1.6e-18}, "its_range_among_the_hybrids_in_decades": 1.8, "in_HSE06": {"coupling_eV_per_u½Å": 0.024, "coupling_taken_at": "C_i(-2)", "Sommerfeld_factor_at_300_K": 0.009, "coefficient_at_300_K_cm³_per_s": 5.5e-13, "cross_section_cm²": {"150 K": 2.4e-21, "450 K": 5e-19}, "its_activation_energy_near_300_K_eV": 0.13}}, "hole_capture": {"reaction": "C_i(-2) + h⁺ → C_i(-1)", "centre": "attractive", "energy_released_eV": {"HSE06": 3.39, "DD-r²SCAN": 3.9, "HISS": 4.04, "r²SCAN": 2.65}, "barrier_rests_on_an_extended_curve_in": "HSE06, DD-r²SCAN, HISS and r²SCAN", "Marcus's_barrier_eV": {"HSE06": 1.09, "DD-r²SCAN": 1.55, "HISS": 1.6, "r²SCAN": 0.58}, "emitted_light_eV": {"HSE06": 2.26, "DD-r²SCAN": 2.73, "HISS": 2.83, "r²SCAN": 1.6}, "its_width_at_0_K_eV": {"HSE06": 0.52, "DD-r²SCAN": 0.53, "HISS": 0.54, "r²SCAN": 0.5}, "absorbed_light_that_frees_the_carrier_eV": {"HSE06": 4.56, "DD-r²SCAN": 5.11, "HISS": 5.3, "r²SCAN": 3.75}, "doubts_on_the_cross_section": "An attractive centre often captures much faster through its hydrogen-like states.", "direct_multiphonon_cross_section_at_300_K_cm²": {"HSE06": "under 1e-24", "DD-r²SCAN": "under 1e-24", "HISS": "under 1e-24", "r²SCAN": 4.9e-20}, "in_HSE06": {"coupling_eV_per_u½Å": 0.013, "coupling_taken_at": "C_i(-1)", "Sommerfeld_factor_at_300_K": 30.0}}, "agreement_between_methods": {"the_level_lies": {"in the gap's upper half": "HSE06, DD-r²SCAN, HISS and r²SCAN"}, "the_lower_barrier_on_the_curves_is": {"the electron's": "HSE06, DD-r²SCAN, HISS and r²SCAN"}, "the_electron's_capture_is": {"inverted": "HSE06, DD-r²SCAN, HISS and r²SCAN"}, "the_hole's_capture_is": {"inverted": "HSE06, DD-r²SCAN, HISS and r²SCAN"}, "range_of_λ_among_the_hybrids_as_percent_of_its_mean": 7}, "atoms_in_HSE06": {"orbital_that_takes_the_carrier": "By Löwdin's projections at x = 0.5 and one k-point, which can make like atoms differ, it has 37% on C1 (mostly p), 17% on O1 (mostly p), 13% on Hf4 (mostly d) and 7% on Hf1 (mostly d), and 1% on the half of the atoms that is furthest from the defect.", "bonds_and_near_distances_that_change_most_Å_from_-1_to_-2": ["O1–Hf4 2.542 → 2.259", "O1–Hf5 3.074 → 2.805", "Hf3–O1 2.287 → 2.405", "Hf4–C1 2.308 → 2.200", "Hf4–O10 2.035 → 2.111", "O1–C1 1.321 → 1.395"], "columns": "atom | place at x = 0, in Å from the defect's middle | move to x = 1, in Å | moments at x = 0 and 1, in μB | Bader charges likewise", "nearest_atoms": ["O1 | 0.53 0.33 -0.23 | -0.10 0.20 -0.15 | 0.23 0.00 | -1.21 -1.21", "C1 | -0.53 -0.33 0.23 | 0.01 0.02 -0.02 | 0.38 0.00 | -0.55 -0.98", "Hf1 | -2.07 -1.41 1.19 | 0.04 0.05 -0.08 | 0.05 0.00 | 2.69 2.65", "Hf2 | 0.16 1.21 1.68 | -0.02 -0.05 -0.04 | 0.03 0.00 | 2.66 2.64", "Hf3 | 0.62 -1.82 -1.02 | -0.02 0.03 0.03 | 0.02 0.00 | 2.69 2.68", "Hf4 | -1.66 0.77 -1.45 | 0.07 -0.03 0.06 | 0.12 0.00 | 2.70 2.63", "O2 | -0.08 -0.39 -2.50 | 0.03 -0.03 -0.04 | 0.01 0.00 | -1.41 -1.40", "O3 | 2.54 -0.96 -0.83 | -0.05 0.04 0.04 | 0.01 0.00 | -1.35 -1.36", "O4 | -1.04 2.30 -0.02 | -0.06 0.07 0.01 | 0.01 0.00 | -1.40 -1.40", "O5 | 1.84 1.89 -1.77 | 0.05 0.06 -0.05 | 0.01 0.00 | -1.35 -1.35", "O6 | -2.88 -0.72 -0.69 | -0.06 0.01 -0.01 | 0.04 0.00 | -1.35 -1.36", "O7 | 1.90 0.07 1.94 | 0.00 -0.01 -0.02 | 0.00 0.00 | -1.36 -1.37", "O8 | -0.94 -0.37 2.91 | -0.01 0.02 0.02 | 0.02 0.00 | -1.40 -1.40", "O9 | -0.98 -3.05 0.00 | 0.01 0.01 -0.01 | 0.01 0.00 | -1.41 -1.41", "Hf5 | 0.59 3.31 -0.97 | -0.01 -0.04 0.01 | 0.00 0.00 | 2.77 2.77", "O10 | -3.36 1.85 -1.71 | 0.01 0.00 0.01 | 0.00 0.00 | -1.36 -1.36"]}, "curves_in_HSE06": {"columns": "x | Q in u½Å | the cell's energy in eV above its own minimum, of C_i(-1) | of C_i(-2). Brackets mark a point that the curve leaves out, as one charge's electrons are changing their state there or before it, and a dash one that wasn't obtained.", "points": ["-1.94 | -5.53 | 2.631 | (5.484)", "-1.43 | -4.09 | 1.411 | 3.997", "-0.92 | -2.63 | 0.589 | 2.726", "-0.42 | -1.21 | 0.128 | 1.648", "0.00 | 0.00 | 0.000 | 0.885", "0.25 | 0.71 | 0.048 | 0.522", "0.50 | 1.43 | 0.199 | 0.243", "0.75 | 2.14 | 0.462 | 0.064", "1.00 | 2.86 | 0.847 | 0.000", "1.38 | 3.93 | 1.672 | 0.158", "1.72 | 4.92 | (2.706) | 0.619", "2.07 | 5.91 | – | 1.418", "2.42 | 6.91 | – | 2.618"]}, "host_crystal": {"primitive_cell_Å": ["5.1136 0.0000 -0.0068", "0.0000 5.1816 0.0000", "-0.8647 0.0000 5.2237"], "supercell_matrix": [[-1, 2, -1], [1, 2, 1], [2, -1, -1]], "nearest_image_Å": 12.4, "means_over_directions_in_r²SCAN": {"optical_permittivity": 4.55, "static_permittivity": 17.6, "mean_longitudinal_optical_phonon_meV": 83}, "masses_of_one_band_and_valley_in_HSE06": {"electron": {"density_of_states": 1.6, "harmonic_mean": 1.3}, "hole": {"density_of_states": 3.1, "harmonic_mean": 2.7}}}, "notes_on_the_results": {"notes_with_values_in_HSE06_unless_they_name_another_method": ["This C_i(-1) lies 0.06 eV above the lowest that was found at that charge. The level between the two charges' lowest states is at 3.45 eV from the valence band's edge.", "C_i(-1) is never the lowest charge (a negative U), by at least 0.23 eV: 0 and -2 are equal at 3.68 eV from the valence band's edge.", "When the lowest C_i(-1) was given an electron, it relaxed to a state 0.41 eV above the lowest C_i(-2)."]}, "run_times": ["HSE06 relaxation and search for lower electronic states in our DFT code, 4 runs (145 atoms): 27 to 33 s each on one H200.", "HSE06 in our DFT code: both charges' relaxations, the points of both curves, and the searches for lower electronic states (145 atoms): 223 s on one H200.", "HSE06 relaxation of the perfect supercell, and band edges in the primitive cell, in our DFT code (144 atoms): 19 s on one H200.", "HSE06 electron–phonon couplings with the band edges in our DFT code (145 atoms): 145 s on one H200.", "DD-r²SCAN in our DFT code: both charges' relaxations, the points of both curves, and the searches for lower electronic states (145 atoms): 273 s on one H200.", "DD-r²SCAN relaxation of the perfect supercell, and band edges in the primitive cell, in our DFT code (144 atoms): 17 s on one H200.", "HISS in our DFT code: both charges' relaxations, the points of both curves, and the searches for lower electronic states (145 atoms): 290 s on one H200.", "HISS relaxation of the perfect supercell, and band edges in the primitive cell, in our DFT code (144 atoms): 49 s on one H200.", "r²SCAN in our DFT code: both charges' relaxations, the points of both curves, and the searches for lower electronic states (145 atoms): 1,809 s on 32 vCPUs (Intel Xeon).", "r²SCAN relaxation of the perfect supercell, and band edges in the primitive cell, in our DFT code (144 atoms): 20 s on 32 vCPUs (AMD EPYC)."]}